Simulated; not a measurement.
{"formula": "NdB3O6", "space_group": "C2/c", "property": "point defect", "of": {"defect": "interstitial H"}, "method": {"name": "DD-RSH-CAM supercell at one k-point, with the atoms held where r²SCAN left them after a search in PBEsol, and corrected for its size", "program": "VASP 6.6.1, with our DFT code for the band gap and the permittivities, and pydefect 0.10.1 for the correction", "known_error": "Hydrogen's levels were 0.13 eV from measured ones on average in eight semiconductors, though in wide gaps it came out deep where a shallow state is also seen."}, "notes": ["Charges from +1 to −1 were calculated, in a supercell of 80 atoms whose images lie 9.8 Å apart. There, at one mean-value k-point, away from Γ, VASP relaxed eleven defect structures with PBEsol, and then, with r²SCAN, the best at each charge that the defect held. A relaxation stops, often at its first step in the second functional, once it is predicted to gain under 4 meV more in the first or 8 meV in the second, and that gain is counted. One that runs out of steps may have up to 50 meV left. The size correction (after Kumagai and Oba) uses a static permittivity of 7.7 to 8.6 by axis.", "Only its likeliest places were calculated, so a lower one may have been missed. Only the nearest neighbours are listed, so longer bonds may be left out.", "In our tests on nine oxides of Zn, Cd or main-group metals, DD-RSH-CAM's gap was always wider than the measured one, by 0.7 eV on average. So this gap may be too wide, and levels may lie nearer one edge or both than is given.", "The remaining notes are on the crystal's structure and ground state.", "A real form can lie above another if it is made at high pressure or temperature. DFT can also misrank two forms, as r²SCAN puts rutile above anatase, and hcp Co above bcc.", "Nd is calculated as trivalent, with its 4f electrons held in the core, so their moment and levels are left out. Its PAW file is pslibrary's, regenerated with an added f projector that was set by agreement with VASP.", "The gap in r²SCAN is usually too narrow, but the 4f levels that are left out, above all Pr's and Tb's, can really lie inside a wide gap, and make the real one narrower still."], "caution": "The crystal's structure or ground state is in some doubt; see the notes after the results.", "values": {"host_band_gap_eV": 9.58, "stable_charges": [1, -1], "transition_levels": [{"charges": "+1/-1", "above_valence_band_eV": 5.22, "below_conduction_band_eV": 4.36}]}, "structure": {"cell": {"a": 9.8, "b": 8.102, "c": 6.37, "beta": 126.56}, "sites": [["Nd", "4e", 0, 0.1984, 0.25], ["B", "4e", 0, 0.7791, 0.25], ["B", "8f", 0.2254, 0.433, 0.0839], ["O", "8f", 0.1022, 0.3123, 0.9926], ["O", "8f", 0.1056, 0.1118, 0.712], ["O", "8f", 0.2006, 0.4121, 0.5009]], "relaxed_in": "r²SCAN", "starting_structure": "a measured one from the Crystallography Open Database"}, "ground_state": {"method": "r²SCAN", "program": "our DFT code", "energy_above_hull_meV_per_atom": 11, "magnetic_order_without_4f_moments": "none"}, "notes_on_the_results": {"notes": ["VASP then ran DD-RSH-CAM on four of the defect's structures and on the perfect cell, with the atoms held. Those are the states that were stable in r²SCAN or might become so, and the hybrid hasn't tested any other charge. The valence-band top is the perfect cell's highest level, moved by r²SCAN's step from its k-point to the true top, and the gap of 9.6 eV is DD-RSH-CAM's by our DFT code. The 4f electrons of Nd are held in the core, so any band edge, level or trapping that they would bring is left out. DD-RSH-CAM's share of exact exchange falls from 100% at short range to 32% at long range, which is the inverse of the crystal's electronic permittivity, and is half way between at 0.3 Å.", "As the Fermi level rises through the gap, the defect's charge goes from +1 to −1. (+1/−1) lies 5.22 eV above the valence-band top and 4.36 eV below the conduction-band bottom. It takes more than one electron at once (negative U), and there the charge 0 lies 1.61 eV higher.", "Counting from the valence-band top, the study from r²SCAN's energies, in HSE06's gap of 7.4 eV, has (+1/−1) at 3.58 eV. That puts (+1/−1) 3.80 eV below HSE06's conduction-band bottom.", "At a charge of +1, it has 1 O at 1.00 Å. At a charge of −1, it has 1 B at 1.23 Å, and one O atom has moved 0.8 Å away from it.", "The remaining notes are on the crystal's structure and ground state.", "The crystal lies 11 meV per atom above another structure of this formula, one from the Materials Project in space group Pnma."]}, "run_times": {"this_property": ["Our DFT code, r²SCAN DFPT permittivity and Born charges with their ground state (20 atoms, 48 k-points): 57 s on 16 vCPUs (AMD EPYC).", "Our DFT code, RPA@r²SCAN dielectric matrix at one q-point with its ground state (20 atoms, 3 k-points, 847 empty bands, 150 eV screening cutoff): 12 s on 16 vCPUs (Intel Xeon).", "Our DFT code, DD-RSH-CAM single point (20 atoms, 3×3×3 k-mesh): 32 s on 16 vCPUs (Intel Xeon).", "Our DFT code, DD-RSH-CAM's screened stand-in single point with band energies (20 atoms, 3×3×3 k-mesh, bands at 5 k-points): 79 s on 16 vCPUs (Intel Xeon).", "Our DFT code, r²SCAN single point (20 atoms, 48 k-points): 6 s on 4 vCPUs (AMD EPYC).", "Our DFT code, HSE06 single point with band energies (20 atoms, 3×3×3 k-mesh, bands at 5 k-points): 58 s on 16 vCPUs (AMD EPYC).", "Our DFT code, r²SCAN single point with band energies (20 atoms, 100 k-points, bands at 4 k-points): 16 s on 4 vCPUs (AMD EPYC).", "Our DFT code, r²SCAN DFPT Γ-point phonons, permittivity and Born charges with their ground state (20 atoms, 48 k-points): 4.6 min on 16 vCPUs (AMD EPYC).", "pydefect, finite-size charge corrections, 23 runs: 1 to 5 s each on 4 vCPUs, summing to 63 s.", "Its runs, timed or not, include those on the perfect crystal, and the semilocal search for the defect's structures."]}}